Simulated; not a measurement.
{"formula": "Fe2TiAl", "space_group": "P4/mmm", "property": "Bader charges", "method": {"name": "r²SCAN, with Bader's analysis of the density", "program": "our DFT code", "known_error": "In our tests on over 100 crystals, our DFT code's and VASP's mean charges of an element differed by 0.01 e in the median, and by about 0.3 e at most, in perchlorates, where our DFT code's match a calculation with all the electrons."}, "notes": ["A Bader charge is not an oxidation state: in a salt it's usually smaller, and in an alloy it also counts how the atoms share the space.", "Our own script averages the atoms' charges, and gives any maximum of the density on a bond between two like atoms of a non-metal or metalloid to those atoms.", "Electrons between the atoms, as in an electride, count as an atom's unless the density has a maximum there.", "The remaining notes are on the crystal's structure and ground state.", "r²SCAN puts the magnetic metals Cr, Fe and Co too low in energy beside many of their compounds, so one that has been made can seem unstable, most of all where that element is among its competing phases.", "r²SCAN can give a metal moments that are too large, or that the real one lacks, and can choose the wrong order."], "caution": "The crystal's structure or ground state is in some doubt; see the notes after the results.", "structure": {"cell": {"a": 3.083, "c": 5.516}, "sites": [["Fe", "2g", 0, 0, 0.2631], ["Ti", "1c", 0.5, 0.5, 0], ["Al", "1d", 0.5, 0.5, 0.5]], "relaxed_in": "r²SCAN", "starting_structure": "a calculated one from the Open Quantum Materials Database"}, "values": {"mean_charges_e": {"Fe": -1.29, "Ti": 1.23, "Al": 1.35}, "mean_basin_volumes_Å3": {"Fe": 17.2, "Ti": 10.1, "Al": 7.9}}, "ground_state": {"method": "r²SCAN", "program": "our DFT code", "energy_above_hull_meV_per_atom": 89, "magnetic_order": "ferrimagnetic"}, "notes_on_the_results": {"notes": ["The remaining notes are on the crystal's structure and ground state.", "Another structure of this formula, one from the Materials Project in space group Fm-3m, lies 46 meV per atom below the crystal."]}, "run_times": {"this_property": ["Our DFT code, r²SCAN single point with Bader charges (4 atoms, 3,872 k-points, spin-polarised): 87 s on 4 vCPUs (Intel Xeon)."]}}